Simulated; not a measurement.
{"formula": "B6P", "space_group": "R-3m", "property": "point defect", "of": {"defect": "Si on P's site"}, "method": {"name": "r²SCAN supercell at one k-point, searched from several starting structures in PBEsol, corrected for its size, and set against HSE06's band edges", "program": "VASP 6.6.1, with our DFT code for the band edges and the permittivity, and pydefect 0.10.1 for the correction", "known_error": "Twenty-four acceptors' levels were 0.26 eV from measured ones on average, and mostly too deep; formation energies were 0.5 eV off for Schottky and Frenkel pairs, nearly all in halides, and a like calculation of neutral oxygen vacancies was 0.8 eV off."}, "notes": ["Charges from +1 to −1 were calculated, in a supercell of 112 atoms whose images lie 10.5 Å apart. There, at one mean-value k-point, away from Γ, VASP relaxed eight defect structures with PBEsol, and then, with r²SCAN, the best at each charge that the defect held. A relaxation stops, often at its first step in the second functional, once it is predicted to gain under 4 meV more in the first or 8 meV in the second, and that gain is counted. One that runs out of steps may have up to 50 meV left. The size correction (after Kumagai and Oba) uses a static permittivity of 7.5 to 7.7 by axis.", "The remaining notes are on the crystal's structure and ground state.", "The gap in r²SCAN is typically 20 to 30% too narrow, by our tests."], "caution": "Some of these results are doubtful; see the notes after them.", "values": {"host_band_gap_eV": 3.22, "stable_charges": [0, -1], "further_charges_may_be_stable": true, "transition_levels": [{"charges": "0/-1", "above_valence_band_eV": null, "below_conduction_band_eV": null}], "formation_energy_with_fermi_level_at_valence_band_top_eV": {"0": null, "-1": 1.37}, "formation_energy_with_fermi_level_in_mid_gap_eV": -0.24, "growth_for_these_energies": {"favours_the_defect": "most", "chemical_potentials_from_elements_at_0_K_eV": {"Si": -0.17, "P": -2.28}, "in_equilibrium_with": ["elemental B", "solid SiB₃ from the Materials Project"]}, "unpaired_electrons": {"0": 1, "-1": 0}}, "structure": {"cell": {"a": 5.98, "c": 11.829}, "sites": [["B", "18h", 0.1046, 0.8954, 0.3826], ["B", "18h", 0.1555, 0.8445, 0.5284], ["P", "6c", 0, 0, 0.0949]], "relaxed_in": "r²SCAN", "starting_structure": "a calculated one from the Materials Project"}, "ground_state": {"method": "r²SCAN", "program": "our DFT code", "energy_above_hull_meV_per_atom": 0, "magnetic_order": "none"}, "notes_on_the_results": {"notes": ["Aligned by the mean electrostatic potential, HSE06's valence-band top lies 0.36 eV below r²SCAN's, and its conduction-band bottom 0.17 eV above r²SCAN's, whose gap is 2.68 eV with the supercell's settings. Unless it is said below, a deep level stays put while those edges move, so its depth changes by that edge's shift.", "At a charge of 0 the hole has a wide orbital made of the band's own states, so that hole's energy is counted from the valence-band top, and moves with it from r²SCAN to HSE06. It isn't clear whether one of its orbitals shifts with a band edge from r²SCAN to HSE06, which leaves its acceptor level (between 0.39 and 0.75 eV above the valence-band top) unsettled.", "At a charge of −1, it has 3 B at 1.93 Å and 1 P at 2.27 Å, where P had 3 B at 1.91 Å and 1 P at 2.24 Å. At a charge of 0, with one unpaired electron and 47% of the atoms' spin on two B and one Si, it has 3 B at 1.92 to 2.00 Å and 1 P at 2.24 Å, where P had 3 B at 1.91 Å and 1 P at 2.24 Å.", "At a charge of 0 the defect can capture an electron from the conduction-band bottom, which frees 2.82 eV. Its luminescence isn't settled, since its level (0/−1) turns on whether one of its orbitals moves with a band edge, which is in doubt, so these numbers are only for information. The atoms then move, by 0.7 amu^½ Å in mass-weighted distance, and give 0.21 eV to phonons, so the emission peaks at 2.61 eV. By the forces that set off that motion, the phonons' mean energy is 95 meV, and so the Huang–Rhys factor is 2.2. That makes the band 0.33 eV wide at half its height in the cold, and 0.34 eV at 300 K. The two states' parabolas cross 8.2 eV up, which is the classical barrier to capture without light. Any error in HSE06's gap passes into these energies.", "These numbers aren't settled, and are only for information. With the Fermi level at the valence-band top, the formation energy came out at 0.98 eV at a charge of 0. Counted from the valence-band top, the runs put the level (0/−1) at 0.39 eV.", "With the Fermi level at the valence-band top, the formation energy is 1.32 eV at a charge of +1. By these runs that charge is never stable, and in a larger cell the defect may not keep it.", "With the Fermi level less than 1.85 eV below the conduction-band bottom its energy is below zero, so it would form until it had pushed the Fermi level back.", "Only the nearest neighbours are listed, so longer bonds may be left out. HSE06 often makes so wide a gap too narrow, by a few tenths of an eV or, in the widest, by over 2 eV, so levels may lie further from one edge or both than is given, and one just inside the true gap may be missed. The edges' error also passes into the formation energies of charged states, and of those with a shallow or localised carrier."]}, "run_times": {"this_property": ["Our DFT code, r²SCAN single point (14 atoms, 80 k-points): 5 s on 4 vCPUs (Intel Xeon 6975P-C).", "Our DFT code, HSE06 single point with band energies (14 atoms, 80 k-points, bands at 4 k-points): 27 s on 16 vCPUs (AMD EPYC).", "Our DFT code, r²SCAN single point with band energies (14 atoms, 175 k-points, bands at 4 k-points): 13 s on 4 vCPUs (AMD EPYC 7571).", "Our DFT code, r²SCAN DFPT Γ-point phonons, permittivity and Born charges with their ground state (14 atoms, 5×5×5 k-mesh, further k-points of its own for the field's response): 17 s on 16 vCPUs (AMD EPYC).", "pydefect, finite-size charge corrections, 10 runs: 2 to 4 s each on 4 vCPUs (AMD EPYC), summing to 26 s.", "Its runs, timed or not, include those on the perfect crystal, and any on an element, but not those behind its hull of competing phases."]}}